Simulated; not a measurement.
{"formula": "Ba2La2ZnW2O12", "space_group": "R-3", "property": "lattice thermal conductivity", "of": {"temperature_K": 600}, "method": {"name": "the phonons' Boltzmann equation with three-phonon, four-phonon and isotope scattering, and wave-like tunnelling between branches, on forces from r²SCAN", "program": "The DFT code, phono3py 4.13 and FourPhonon 1.3, with our own scripts for the force constants", "known_error": "In our tests near 300 K, some in PBEsol, crystals that were too anharmonic for this method or had imaginary modes came out at 0.3 to 4 times the measured value."}, "notes": ["The crystal is taken as perfectly ordered, and any mixing of its elements on one kind of site, as in a solid solution, would usually lower the conductivity, and greatly if their masses differ widely.", "An element's sites are numbered in the order in which the structure lists them.", "Wavevectors q are in the reciprocal axes of the conventional cell.", "The values leave out spin–orbit coupling.", "The remaining notes are on the crystal's structure and ground state.", "In a wide-gap oxide of Ti, V, Nb, Ta, Mo or W, the gap in r²SCAN is typically 0 to 15% below the measured edge of absorption, by our tests."], "caution": "Some of these results are doubtful; see the notes after them.", "values": {"conductivity_W_per_m_K": null}, "structure": {"cell": {"a": 5.698, "c": 27.456}, "sites": [["Ba", "6c", 0, 0, 0.1338], ["La", "6c", 0, 0, 0.293], ["Zn", "3a", 0, 0, 0], ["W", "6c", 0, 0, 0.4185], ["O", "18f", 0.0084, 0.4662, 0.1175], ["O", "18f", 0.0283, 0.4476, 0.2949]], "relaxed_in": "r²SCAN", "starting_structure": "a calculated one from the Open Quantum Materials Database"}, "ground_state": {"method": "r²SCAN", "program": "dft", "energy_above_hull_meV_per_atom": 4, "magnetic_order": "none"}, "notes_on_the_results": {"notes": ["The conductivity isn't settled, since at 600 K the calculated widths of its phonons are on average 8.9% of their frequencies, and we trust this perturbation theory only up to 8%. The fitted force constants give no imaginary phonon.", "The solution itself came to 1.52 W/(m K), as a mean over directions. That and the figures below may be far off, and count as no values. In our tests, crystals that were too anharmonic mostly came out at 0.4 to 0.9 times their measured conductivities, but CuI at 4 times. The force constants were fitted to the forces in 74 randomly displaced supercells, with Born charges found by perturbation theory with r²SCAN.", "By direction, the solution came to 1.69 W/(m K) in the plane of a and b, and 1.20 along c.", "The heat capacity is 2.87 MJ/(m³ K). In displacements as large as classical thermal motion's, the cubic forces are 22% of the harmonic ones. The strongest bonds set that figure, which says little of a loosely held atom. Over all the modes, most of which carry little heat, the phonons' widths are on average 8.9% of their frequencies. Four-phonon collisions make 13% of the scattering of those that carry the heat.", "Half of the heat is carried by phonons below 50 cm⁻¹, and nine tenths below 296, in a spectrum that reaches 842 and whose widest gap runs from 766 to 817. Half is carried by free paths of over 11 nm, in modes that hold 0.48% of the heat capacity. Half is carried by phonons that are faster than 2.5 km/s, and half by those that live longer than 3.9 ps. These medians follow whichever modes still carry the heat, so more scattering can raise them.", "By frequency, in steps of 50 cm⁻¹ from zero, the shares of the heat are 43, 39, 4, 2, 1, 1, 2, 2 and 1%, with 5% above 450. By branch, counted from the lowest at each wavevector, the first 6 carry 18, 26, 27, 4, 3 and 2%, and the other 51 together 21%.", "These are the 8 modes with the largest shares of the heat on this mesh of 441 wavevectors, each with its number of equivalent wavevectors, its frequency, speed and lifetime, and their joint share: branch 3 at q = (1/7, 0, 0), ×6, 50 cm⁻¹, 4.9 km/s, 5.4 ps, 7.2%; branch 2 at q = (1/7, 0, 0), ×6, 27 cm⁻¹, 2.8 km/s, 11 ps, 4.8%; branch 3 at q = (1/7, 0, 1/3), ×6, 54 cm⁻¹, 4.8 km/s, 4.0 ps, 4.5%; branch 3 at q = (0, 0, 1/3), ×2, 18 cm⁻¹, 4.5 km/s, 33 ps, 4.2%; branch 3 at q = (0, 1/7, 1/3), ×6, 50 cm⁻¹, 4.5 km/s, 4.3 ps, 4.2%; branch 2 at q = (0, 1/7, 1/3), ×6, 31 cm⁻¹, 2.9 km/s, 8.9 ps, 3.6%; branch 2 at q = (1/7, 0, 1/3), ×6, 26 cm⁻¹, 2.5 km/s, 9.1 ps, 2.8%; branch 1 at q = (1/7, 0, 0), ×6, 24 cm⁻¹, 2.6 km/s, 5.8 ps, 2.1%. The modes nearest Γ also stand for the longer waves that the mesh misses, so their shares, and those of the lowest frequencies, depend on the mesh.", "It would be 9% higher without four-phonon scattering, the same with one isotope of each element, and the same by relaxation times, which treat every collision as resisting the flow. Tunnelling between modes gives 44% of it, or 0.67 W/(m K), which is left out of the shares of the heat above. Our own correction for the longest sound waves, which phono3py's mesh samples poorly, gives 8% of the conductivity. In grains of 100 nm, whose walls scatter every phonon, it is 1.40 W/(m K), or 92% as much. Of the heat in those grains, tunnelling aside, half is carried below 50 cm⁻¹ and nine tenths below 340, and the lowest three branches carry 67%. With the bulk crystal's tunnelling, the conductivity within such a grain is 1.57 W/(m K) along a, 1.57 along b and 1.08 along c. Tunnelling isn't calculated again for the mean values without four-phonon scattering, with one isotope of each element and in grains, but is held at 0.67 W/(m K).", "By the fitted force constants, the lowest optical mode at Γ is 82 cm⁻¹, moving the atoms mostly perpendicular to c, with 38% of its kinetic energy on W, 29% on La, 18% on Ba and 15% on O; and the lowest mode of the waves that double the cell, at q = (0, 0, 3/2), is 41 cm⁻¹, moving the atoms mostly perpendicular to c, with 38% of its kinetic energy on La, 29% on W and 18% on O (13% on O2).", "At 600 K its phonons are strongly damped. Heat then also shifts their frequencies, which is left out, and can change the value by a third or more.", "A separate calculation of its harmonic spectrum, by frozen waves, found no imaginary mode at its own wavevectors."]}, "run_times": {"this_property": ["Drawing of randomly displaced supercells: 2 s on 4 vCPUs (AMD EPYC).", "r²SCAN single point, 72 runs: from 10 s (57 atoms, 2×2×2 k-mesh) to 33 s (95 atoms, 2×2×2 k-mesh) on 16 vCPUs (AMD EPYC), summing to 22 min.", "r²SCAN single point, 6 runs: from 22 s (57 atoms, 6 k-points) to 37 s (76 atoms, 3 k-points) on 4 vCPUs (AMD EPYC), summing to 3.0 min.", "r²SCAN DFPT permittivity and Born charges with their ground state (19 atoms, 32 k-points, further k-points of its own for the field's response): 17 s on 16 vCPUs (AMD EPYC).", "phono3py and FourPhonon, phonon Boltzmann transport with three-phonon scattering and randomly sampled four-phonon processes, after a fit of force constants to given forces (19 atoms, 441 three-phonon q-points): 5.8 min on 16 vCPUs (Intel Xeon).", "Together these used 7.7 vCPU-hours."]}}